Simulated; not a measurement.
{"formula": "Gd4PtSi3", "space_group": "Pm", "property": "magnetic ground state among collinear orders", "method": {"name": "r²SCAN", "program": "dft", "known_error": "On compounds whose moments are Gd's in our tests, it told rightly whether a magnet has a net moment or is an antiferromagnet in 74 of 88, and gave a net moment to 14 of the 68 antiferromagnets. Its competing phases and elements may have used any of our builds. Put on one zero, their energies agreed within 0.13 meV per atom in nine of ten, but about one magnetic run in fifty ended in another state."}, "notes": ["The moments are spins alone, and a site's is that within a sphere whose radius is about 0.4 of its atom's shortest bond.", "A label such as Gd1 counts that element's sites, in the structure's order.", "The values with spin–orbit coupling rest on a further run, with no atom moved and the spins started along c. All the others leave it out.", "The polarisation is averaged over about 0.1 eV.", "r²SCAN can choose the wrong magnetic order in a metal."], "caution": "Some of these results are doubtful; see the notes after them.", "structure": {"cell": {"a": 5.786, "b": 3.995, "c": 7.893, "beta": 91.16}, "sites": [["Gd", "1a", 0, 0, 0], ["Gd", "1a", 0.2644, 0, 0.4942], ["Gd", "1b", 0.5043, 0.5, 0.1522], ["Gd", "1b", 0.7599, 0.5, 0.6304], ["Pt", "1a", 0.7547, 0, 0.36], ["Si", "1a", 0.4974, 0, 0.8567], ["Si", "1b", 0.0081, 0.5, 0.2787], ["Si", "1b", 0.2646, 0.5, 0.785]], "relaxed_in": "r²SCAN", "starting_structure": "a calculated one from the Open Quantum Materials Database"}, "values": {"magnetic_order": "ferromagnetic", "kind_of_order_is_decided_in_this_method": false, "net_moment_μB_per_formula_unit": 30.12, "magnetisation_T": 1.92, "site_moments_μB": {"Gd1": 7.21, "Gd2": 7.15, "Gd3": 7.17, "Gd4": 7.17, "Pt": -0.06, "Si1": -0.05, "Si2": -0.07, "Si3": -0.05}, "spin_polarisation_at_fermi_level_percent": 19, "with_spin_orbit": {"sizes_of_spin_moments_μB": {"Gd": 7.15}, "net_spin_moment_μB_per_formula_unit": 30.01}, "without_it_on_the_same_k_points": {"sizes_of_spin_moments_μB": {"Gd": 7.18}, "net_spin_moment_μB_per_formula_unit": 30.11}, "list_of_orders": [{"order": "parallel spins", "energy_meV_per_magnetic_atom": 0}, {"order": "spins opposed in all of the Gd2–Gd4 pairs at 3.64 Å, none of the Gd2–Gd3 pairs at 3.65 Å and all of the Gd1–Gd2 pairs at 4.16 Å", "energy_meV_per_magnetic_atom": 5.4}, {"order": "spins opposed in none of the Gd2–Gd4 pairs at 3.64 Å, all of the Gd2–Gd3 pairs at 3.65 Å and all of the Gd1–Gd2 pairs at 4.16 Å", "energy_meV_per_magnetic_atom": 6.8}]}, "ground_state": {"method": "r²SCAN", "program": "dft", "energy_above_hull_meV_per_atom": 37}, "notes_on_the_results": {"notes": ["By their coarse meshes of k-points, the list's energies can be several meV off.", "The magnetic order is undecided, since the lowest states are too close to rank with confidence. One of them has opposed spins and no net moment, and the values are for another.", "This is the lowest state found from 36 collinear starts. The list's distances and energies, per Gd, are from rougher runs with fewer k-points, on the structure relaxed from parallel spins. With the two compared states relaxed and with the full k-points, the best other state lies 0.7 meV per Gd higher. The list leaves out further states, from +8.8 up."]}}